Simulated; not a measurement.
{"material": "NiSb₂ on Ga₂AsSb(001)", "family": "metallic compounds on III–V and II–VI semiconductors", "design": {"semiconductor": "Ga2AsSb", "face": "(001)", "contact": "NiSb2"}, "name": "NiSb₂ on Ga₂AsSb(001)", "semiconductor": "Ga2AsSb", "semiconductor_face": "(001)", "contact": "NiSb2", "contact_structure": "relaxed from COD 9012553", "contact_space_group": "Pnnm", "spin": "none, so any magnetic order is left out", "terminating_element": null, "segregated_element": null, "method": "Periodic cells of alternating semiconductor and contact, each with two interfaces and its own orientation of the contact, which takes the strain. The learned potential PET-MAD chose each cell's endings and arrangement. Our DFT code then relaxed all but the semiconductor's middle in r²SCAN (with that build's own PAW datasets, at 480 eV). That build's own runs of the bulk crystals set its energies and levels against tables of the crystals' lattices, energies of formation and HSE06 band edges. Those tables and the comparison with measurements were made beforehand, with older builds of our DFT code. A barrier joins r²SCAN's Fermi level to the bulk's HSE06 band edges through the electrostatic potential in that middle, with spin–orbit coupling in the valence edge. It and the interface energy are means of the cell's two interfaces. The interface energy is against the bulk semiconductor and the strained contact, whose strain energy is the learned potential's, at the chemical potentials given, which are in the middle of any range that is left free, and against the pure element for any added atoms. That with no reservoir has each cell at the potentials that favour it least, of those that the two crystals allow with the difference between the two mixed elements held as given. A relaxation has settled once its forces are under 0.12 eV/Å and the next step promises under 0.03 eV, or once they are under 0.35 eV/Å and two steps have gained under 0.03 eV.", "check_against_measurements": {"summary": "This method failed its comparison with measurements on such contacts. Against 47 published barriers of cleanly laid contacts on III–V crystals, nearly all pure metals and two on an antimony-covered face, it was 0.30 eV off (root mean square), and 0.19 eV too low on average. The difference between two contacts on one crystal was 0.22 eV off, which is worse than the 0.17 eV of predicting none, though the difference between two semiconductors under one metal did beat that. These compounds, the ordered alloys and interface energies are unchecked. So these values are this method's, and aren't known to be a real contact's.", "properties": {}}, "notes": ["with one cell, the barrier is that of the arrangement found, and another search could give a different one", "arsenic's chemical potential is against its layers as r²SCAN relaxed them, which lie much further apart than in grey arsenic", "every interface is clean and at 0 K; the search lets the outer 3 to 4 Å of each crystal mix, which for a reactive metal can take up most or all of the contact, as that may be only 11 Å thick", "the search is short and can miss the lowest arrangement, and the barriers have no image lowering or band bending", "the k-mesh is shifted to leave out the zone's centre, so states at a band's very edge aren't sampled; a negative barrier means that the Fermi level lies in the band, and its size is rough", "VASP supplied the band edges' small steps from the k-mesh to the true extrema, and the spin–orbit shift", "the two mixed elements' chemical potentials differ as the energies of formation of GaAs and GaSb do, or as nearly as the contact allows", "Ga₂AsSb is an ordered crystal, which stands for the alloy with equal parts", "a parent compound's calculated gap is 0.2 to 0.4 eV too narrow, so this crystal's is probably narrower than the real alloy's"], "caution": "Some of these results are doubtful; see the notes after them.", "electron_barrier_eV": 0.32, "hole_barrier_eV": 0.09, "hse06_band_gap_eV": 0.41, "interface_energy_J_per_m2": 0.91, "interface_energy_with_no_reservoir_J_per_m2": 0.94, "values_are": "means over the cells", "cells_without_a_result": 0, "barrier_standard_error_eV": 0.14, "barrier_standard_error_is": "from the 0.14 eV by which such a contact's cells usually scatter", "chemical_potentials_against_the_elements_eV": {"Ga": -0.25, "As": -0.58, "Sb": -0.15, "Ni": -0.29}, "cells": [{"contact_face": "(100)", "contact_strains_percent": [1.7, -6.4], "area_angstrom2": 69.7, "formula": "As16Ga36Ni15Sb52", "electron_barrier_eV": 0.32, "hole_barrier_eV": 0.09, "interface_energy_J_per_m2": 0.91, "k_mesh": [4, 2, 1], "largest_force_eV_per_angstrom": 0.071, "relaxation_settled": true, "thickest_mixed_layer_angstrom": 0.0, "contact_atoms": 51, "contact_atoms_over_3.6_angstrom_from_the_semiconductors": 39, "structure_from_the_learned_potential": {"lattice_angstrom": [[4.176, 4.176, 0.0], [-8.351, 8.351, 0.0], [0.983, -3.897, 41.509]], "species": ["Sb", "Sb", "Sb", "Sb", "Sb", "Sb", "Ni", "Ni", "Ni", "Sb", "Sb", "Sb", "Sb", "Sb", "Sb", "Ga", "Ga", "Ga", "Ga", "Sb", "Sb", "Sb", "Sb", "Ga", "Ga", "Ga", "Ga", "As", "As", "As", "As", "Ga", "Ga", "Ga", "Ga", "Sb", "Sb", "Sb", "Sb", "Ga", "Ga", "Ga", "Ga", "As", "As", "As", "As", "Ga", "Ga", "Ga", "Ga", "Sb", "Sb", "Sb", "Sb", "Ga", "Ga", "Ga", "Ga", "As", "As", "As", "As", "Ga", "Ga", "Ga", "Ga", "Sb", "Sb", "Sb", "Sb", "Ga", "Ga", "Ga", "Ga", "As", "As", "As", "As", "Ga", "Ga", "Ga", "Ga", "Sb", "Sb", "Sb", "Sb", "Sb", "Sb", "Ni", "Ni", "Ni", "Sb", "Sb", "Sb", "Sb", "Sb", "Sb", "Ni", "Ni", "Ni", "Sb", "Sb", "Sb", "Sb", "Sb", "Sb", "Ni", "Ni", "Ni", "Sb", "Sb", "Sb", "Sb", "Sb", "Sb", "Ni", "Ni", "Ni"], "cartesian_positions_angstrom": [[0.631, 4.748, -16.863], [-2.172, 7.662, -16.827], [-5.01, 10.378, -16.799], [-5.61, 6.872, -16.552], [-0.245, 1.172, -16.49], [-2.805, 4.097, -16.578], [-1.222, 5.748, -15.469], [1.326, 2.745, -15.425], [-4.106, 8.486, -15.31], [-2.78, 10.242, -14.112], [0.096, 7.505, -14.113], [-3.158, 6.447, -13.986], [-6.249, 9.066, -13.968], [-0.333, 3.974, -13.884], [2.594, 4.056, -13.566], [-2.103, 2.264, -12.302], [-6.152, 10.486, -11.68], [-2.141, 7.125, -11.59], [-2.058, 9.599, -11.602], [0.068, 6.278, -10.404], [-0.082, 2.105, -10.385], [-4.192, 6.282, -10.185], [-4.094, 10.418, -10.134], [0.003, 4.185, -8.754], [-4.094, 4.126, -8.693], [0.004, 0.072, -8.676], [-4.254, 8.342, -8.568], [-2.067, 8.331, -7.314], [-6.313, 8.371, -7.226], [2.074, 4.192, -7.32], [-2.045, 4.183, -7.293], [-2.082, 6.271, -5.915], [-6.268, 6.237, -5.912], [-6.268, 10.475, -5.903], [2.091, 6.269, -5.921], [0.0, 6.264, -4.326], [-4.176, 6.264, -4.326], [-4.176, 10.439, -4.326], [0.0, 2.088, -4.326], [-4.176, 4.176, -2.748], [-4.176, 8.351, -2.748], [0.0, 0.0, -2.748], [0.0, 4.176, -2.748], [-2.088, 8.351, -1.374], [-6.264, 8.351, -1.374], [2.088, 4.176, -1.374], [-2.088, 4.176, -1.374], [-2.088, 6.264, -0.0], [-6.264, 6.264, -0.0], [-6.264, 10.439, -0.0], [2.088, 6.264, -0.0], [0.0, 6.264, 1.579], [-4.176, 6.264, 1.579], [-4.176, 10.439, 1.579], [0.0, 2.088, 1.579], [-4.176, 4.176, 3.158], [-4.176, 8.351, 3.158], [0.0, 0.0, 3.158], [0.0, 4.176, 3.158], [-2.088, 8.351, 4.531], [-6.264, 8.351, 4.531], [2.088, 4.176, 4.531], [-2.088, 4.176, 4.531], [-2.083, 6.269, 5.909], [-6.262, 6.261, 5.902], [-6.305, 10.436, 5.914], [2.117, 6.268, 5.914], [-4.196, 10.398, 7.452], [0.022, 6.3, 7.473], [-4.176, 6.254, 7.488], [-0.008, 2.085, 7.562], [-4.203, 12.424, 9.077], [-4.196, 8.34, 9.064], [0.013, 4.262, 9.089], [-4.135, 4.186, 9.095], [-6.275, 8.242, 10.454], [-2.089, 8.331, 10.443], [2.079, 4.161, 10.504], [-2.059, 4.304, 10.506], [1.228, 1.973, 11.53], [-1.29, 2.173, 11.573], [-1.963, 10.313, 11.854], [-2.081, 6.422, 12.009], [-4.194, 6.226, 13.705], [-3.643, 10.596, 13.999], [-1.227, 3.514, 14.015], [-6.808, 9.331, 14.083], [-0.14, 6.562, 14.025], [2.468, 4.434, 14.17], [-3.262, 4.395, 15.297], [-5.863, 7.382, 15.413], [-0.312, 1.777, 15.612], [-1.63, 6.016, 16.486], [-4.282, 8.948, 16.53], [1.3, 3.358, 16.637], [-5.091, 5.369, 16.771], [-2.301, 2.627, 16.925], [-7.754, 8.204, 16.996], [0.322, 5.246, 18.084], [-2.422, 7.988, 18.018], [-5.146, 10.809, 18.121], [-1.184, 3.714, 19.326], [-3.98, 6.449, 19.23], [-6.674, 9.295, 19.378], [2.295, 4.408, 19.566], [-0.511, 7.179, 19.54], [-3.226, 9.912, 19.551], [-0.33, 1.764, 20.785], [-3.137, 4.541, 20.766], [-5.879, 7.295, 20.778], [1.203, 3.308, 21.998], [-1.58, 6.08, 21.98], [-4.326, 8.838, 21.992], [-2.269, 2.625, 22.248], [-5.065, 5.365, 22.271], [-7.845, 8.125, 22.223], [0.387, 5.256, 23.457], [-2.423, 7.984, 23.486], [-5.21, 10.771, 23.433]]}, "structure_relaxed_in_r2scan": {"lattice_angstrom": [[4.176, 4.176, 0.0], [-8.351, 8.351, 0.0], [0.993, -3.891, 41.456]], "species": ["Sb", "Sb", "Sb", "Sb", "Sb", "Sb", "Ni", "Ni", "Ni", "Sb", "Sb", "Sb", "Sb", "Sb", "Sb", "Ga", "Ga", "Ga", "Ga", "Sb", "Sb", "Sb", "Sb", "Ga", "Ga", "Ga", "Ga", "As", "As", "As", "As", "Ga", "Ga", "Ga", "Ga", "Sb", "Sb", "Sb", "Sb", "Ga", "Ga", "Ga", "Ga", "As", "As", "As", "As", "Ga", "Ga", "Ga", "Ga", "Sb", "Sb", "Sb", "Sb", "Ga", "Ga", "Ga", "Ga", "As", "As", "As", "As", "Ga", "Ga", "Ga", "Ga", "Sb", "Sb", "Sb", "Sb", "Ga", "Ga", "Ga", "Ga", "As", "As", "As", "As", "Ga", "Ga", "Ga", "Ga", "Sb", "Sb", "Sb", "Sb", "Sb", "Sb", "Ni", "Ni", "Ni", "Sb", "Sb", "Sb", "Sb", "Sb", "Sb", "Ni", "Ni", "Ni", "Sb", "Sb", "Sb", "Sb", "Sb", "Sb", "Ni", "Ni", "Ni", "Sb", "Sb", "Sb", "Sb", "Sb", "Sb", "Ni", "Ni", "Ni"], "cartesian_positions_angstrom": [[0.653, 4.774, -16.85], [-2.141, 7.674, -16.802], [-4.998, 10.373, -16.796], [-5.61, 6.871, -16.538], [-0.207, 1.207, -16.495], [-2.749, 4.129, -16.595], [-1.18, 5.781, -15.415], [1.363, 2.769, -15.409], [-4.101, 8.466, -15.309], [-2.813, 10.274, -14.108], [0.215, 7.528, -14.128], [-3.153, 6.425, -13.966], [-6.231, 9.046, -13.973], [-0.313, 3.937, -13.87], [2.623, 4.08, -13.549], [-2.103, 2.202, -12.237], [-6.17, 10.505, -11.689], [-2.152, 7.107, -11.577], [-2.065, 9.59, -11.602], [0.054, 6.267, -10.395], [-0.079, 2.098, -10.369], [-4.206, 6.287, -10.176], [-4.112, 10.401, -10.134], [-0.008, 4.185, -8.744], [-4.106, 4.127, -8.688], [-0.006, 0.05, -8.672], [-4.274, 8.338, -8.551], [-2.075, 8.322, -7.311], [-6.33, 8.373, -7.211], [2.067, 4.187, -7.324], [-2.054, 4.177, -7.289], [-2.083, 6.265, -5.91], [-6.27, 6.229, -5.91], [-6.271, 10.478, -5.896], [2.091, 6.264, -5.918], [0.0, 6.264, -4.326], [-4.176, 6.264, -4.326], [-4.176, 10.439, -4.326], [0.0, 2.088, -4.326], [-4.176, 4.176, -2.748], [-4.176, 8.351, -2.748], [0.0, 0.0, -2.748], [0.0, 4.176, -2.748], [-2.088, 8.351, -1.374], [-6.264, 8.351, -1.374], [2.088, 4.176, -1.374], [-2.088, 4.176, -1.374], [-2.088, 6.264, 0.0], [-6.264, 6.264, 0.0], [-6.264, 10.439, 0.0], [2.088, 6.264, 0.0], [0.0, 6.264, 1.579], [-4.176, 6.264, 1.579], [-4.176, 10.439, 1.579], [0.0, 2.088, 1.579], [-4.176, 4.176, 3.158], [-4.176, 8.351, 3.158], [0.0, 0.0, 3.158], [0.0, 4.176, 3.158], [-2.088, 8.351, 4.531], [-6.264, 8.351, 4.531], [2.088, 4.176, 4.531], [-2.088, 4.176, 4.531], [-2.082, 6.267, 5.915], [-6.27, 6.258, 5.906], [-6.31, 10.435, 5.918], [2.112, 6.264, 5.918], [-4.206, 10.389, 7.454], [0.02, 6.298, 7.482], [-4.182, 6.246, 7.489], [-0.017, 2.081, 7.567], [-4.232, 12.419, 9.072], [-4.216, 8.322, 9.066], [-0.0, 4.254, 9.093], [-4.146, 4.188, 9.106], [-6.298, 8.209, 10.433], [-2.112, 8.327, 10.432], [2.061, 4.145, 10.522], [-2.08, 4.316, 10.509], [1.213, 1.951, 11.502], [-1.293, 2.164, 11.551], [-2.002, 10.308, 11.863], [-2.09, 6.428, 12.011], [-4.215, 6.225, 13.694], [-3.711, 10.618, 14.033], [-1.227, 3.54, 14.014], [-6.695, 9.426, 14.078], [-0.113, 6.494, 13.987], [2.524, 4.434, 14.208], [-3.276, 4.375, 15.286], [-5.883, 7.382, 15.402], [-0.272, 1.816, 15.604], [-1.625, 5.995, 16.486], [-4.314, 8.946, 16.539], [1.316, 3.375, 16.643], [-5.102, 5.363, 16.758], [-2.274, 2.648, 16.91], [-7.757, 8.217, 16.977], [0.337, 5.272, 18.064], [-2.426, 7.993, 18.011], [-5.138, 10.824, 18.122], [-1.171, 3.75, 19.321], [-3.971, 6.446, 19.198], [-6.657, 9.303, 19.362], [2.3, 4.433, 19.549], [-0.497, 7.198, 19.521], [-3.212, 9.921, 19.535], [-0.324, 1.785, 20.756], [-3.131, 4.556, 20.755], [-5.861, 7.294, 20.764], [1.202, 3.313, 21.974], [-1.566, 6.078, 21.963], [-4.304, 8.826, 21.972], [-2.255, 2.647, 22.239], [-5.069, 5.355, 22.256], [-7.834, 8.143, 22.188], [0.409, 5.272, 23.43], [-2.409, 7.978, 23.465], [-5.179, 10.782, 23.385]]}}], "notes_on_the_results": {"notes": ["along (001) this ordered alloy is a stack of pure planes, and the search tried only three of each face's four endings, so which parent compound's layer meets the contact, and a surplus of up to a plane, may come from that limit or from only a slight preference"]}, "run_times": ["structure search with the learned potential PET-MAD, 3 runs (119 to 142 atoms): 352 to 484 s each on 16 vCPUs (Intel Xeon).", "r²SCAN relaxation of a contact's cell in our DFT code (119 atoms): 153 s on 16 vCPUs (Intel Xeon).", "r²SCAN single point of a contact's cell in our DFT code (119 atoms): 263 s on 16 vCPUs (Intel Xeon).", "r²SCAN single point of the bulk semiconductor in our DFT code (4 atoms): 6 s on 16 vCPUs (Intel Xeon).", "r²SCAN single points of the bulk references in our DFT code, 5 runs (2 to 6 atoms): 5 to 10 s each on 8 vCPUs (AMD EPYC, Intel Xeon).", "r²SCAN single points of the bulk references in our DFT code (1 atoms): 4 s on 16 vCPUs (AMD EPYC)."]}